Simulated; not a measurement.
{"subject": "Diffusion of one Rh adatom at a B step (with a triangular microfacet), with Ta in every second site of its edge, of Rh(111)", "series": ["Rh adatoms at a B step (with a triangular microfacet) of Rh(111), with a solute in its edge, in which the solute changes"], "substrate": "The cell has Rh₉₄Ta₂ and one adatom, in 10.69 × 12.54 Å at 90°, and is 24.7 Å high. It was cut from the fcc crystal (a = 3.780 Å in PBEsol), with close-packed rows along x, and its lowest 48 atoms are held. The slab is the vicinal (3 3 2) face, whose straight steps have no kinks and lie only five or six rows apart. The added element's arrangement is a chosen model, and wasn't compared with others, such as mixed, clustered or misfitted ones. The clean slab was relaxed in each semilocal method, also from one random shake, which found nothing lower by over 0.02 eV. No other reconstruction was tried, whatever the real face does.", "method": {"PBEsol": "Plane-wave PAW in the DFT code, with a cutoff of 420 eV (the middle of a smooth one), 3 × 3 k-points centred on Γ, Gaussian smearing of 0.15 eV extrapolated to zero, and a dipole correction. Sites and saddles were run without spin, unless a test of each found a lower magnetic state. Each site and saddle is converged to 0.03 eV/Å on DFT's own forces, and each saddle's DFT curvature along its path is negative or nearly zero, unless a doubt says otherwise. Forces had an SCF tolerance of 1e-6 eV an atom, which is looser than the default. Each energy had the default, and the program's search for lower electronic states. In a magnetic slab that search keeps the order of the slab's moments.", "r²SCAN+rVV10": "Converged in the same way at its own lattice constant (+0.2%), with a cutoff of 450 eV. Its points began at PBEsol's, and it had no search of its own for other sites or paths.", "RPBE": "Converged in the same way at its own lattice constant (+1.9%), with a cutoff of 420 eV. Its points began at PBEsol's, and it had no search of its own for other sites or paths.", "search": "The learned potential PET-MAD-S v1.6.0, corrected to this case's 42 PBEsol points, proposed the structures. From 26 unlike places it found 8 sites and traced 6 paths between sites, and 6 exchanges with one surface atom, of which DFT followed the lowest if it came within about 0.6 eV of the hops. Every energy here is DFT's, but which sites a saddle joins, and the stability of each point in other directions, rest on that corrected potential.", "left_out": "The energies have no zero-point or thermal part, and no spin–orbit coupling. The cell is neutral, and the surface has no defects but those named."}, "known_errors": ["Against 5 measured barriers along steps, r²SCAN+rVV10's median error is 35% (0.27 eV), and against 10 measured Ehrlich–Schwoebel barriers it is 0.15 eV (120% of their mean size), with 0.68 eV the worst. PBEsol's are 39% and 136%, and RPBE's 30% and 98%. Always guessing the median measured value would err by 18% and 0.05 eV (44%), so both miss our marks. It was noticed afterwards that one measured descent probably counts from a trap at the step's brink. Counted so, r²SCAN+rVV10's median error falls to 0.10 eV (85%), which still misses. Real steps have kinks, at which descent can be easier. On flat faces, mostly of metals, r²SCAN+rVV10's barriers have a median error of 26% against 87 measurements, which misses our mark of 20%.", "Against 26 measured adsorption energies of metal atoms, nearly all on metals, r²SCAN+rVV10's median error is 26% (0.53 eV; always guessing the measured median gives 15%), and it binds too strongly in 21. That misses our mark of 10%.", "A harder search from other starts, begun on another potential, was made for 7 random cases of this sort (1 slower one had not ended, and may do worse). It changed none of 27 barriers by over 0.03 eV, and 1 more had a value in only one of the searches. Rearranged structures are only met by chance, and it met one over 0.1 eV below the usual search's lowest in none of those cases.", "In 4 random cases at steps, one more layer with a finer k-mesh and more vacuum changed barriers by a mean of 0.02 eV (4% of their mean size) and at most 0.05 eV, and adsorption energies by a mean of 0.01 eV (1% or less of their mean size) and at most 0.01 eV. It changed one case's Ehrlich–Schwoebel barriers by more, from +0.09 to -0.06 eV by a hop, and from -0.07 to -0.16 by exchange. Wider terraces weren't tried. "], "meanings": "An adsorption energy is from the clean slab and the free atom, and is negative where the atom binds. The terrace's hop runs along the step, between the first and second rows behind the edge's own. A barrier for descending counts from the lowest site at the brink, or from the terrace's if the brink has none. An Ehrlich–Schwoebel barrier is the descent's saddle less that of the terrace's hop. In an exchange the adatom takes the place of an atom of the edge, and pushes it out to the step's foot. Exchange on the terrace and along the foot isn't covered, though on some (100) faces it is the terrace's easier move.", "doubts": ["Some of these results are doubtful; see the notes after them."], "energies_eV": {"barrier for hopping on the terrace": {"r²SCAN+rVV10": 0.204}, "barrier for hopping along the step's foot": {"PBEsol": 0.82, "r²SCAN+rVV10": 0.809, "RPBE": 0.784}, "barrier for descending by a hop": {"PBEsol": 0.525, "r²SCAN+rVV10": 0.463, "RPBE": 0.395}, "Ehrlich–Schwoebel barrier, by a hop": {"PBEsol": -0.177, "r²SCAN+rVV10": -0.159, "RPBE": -0.34}, "barrier for descending by exchange": {"PBEsol": 0.173, "r²SCAN+rVV10": 0.179, "RPBE": 0.316}, "Ehrlich–Schwoebel barrier, by exchange": {"PBEsol": -0.529, "r²SCAN+rVV10": -0.443, "RPBE": -0.419}, "energy at the step's foot, from the terrace": {"PBEsol": -1.3, "r²SCAN+rVV10": -1.236, "RPBE": -1.076}, "adsorption energy at the step's foot": {"PBEsol": -6.331, "r²SCAN+rVV10": -5.505, "RPBE": -4.806}}, "agreement_between_methods": ["The barrier for hopping along the step's foot spans 0.036 eV among these 3 methods, or 4% of their mean size.", "The adsorption energy at the step's foot spans 1.525 eV among these 3 methods, or 27% of their mean size.", "Of descent by a hop and descent by exchange, descent by exchange is lower in PBEsol, r²SCAN+rVV10 and RPBE.", "They agree on the sign of each energy that more than one of them gives."], "rates_per_second": {"about": "At 25, 100, 250 and 400 °C, for crossing one copy of that saddle from the site that its barrier counts from, by transition-state theory with no tunnelling or recrossing. Every method takes PBEsol's prefactors, which treat the adatom alone, on a held slab, as a quantum harmonic oscillator. The prefactors haven't been checked against measurements, and an error of 0.1 eV in a barrier changes a rate 49-fold at 25 °C and 5.6-fold at 400 °C.", "hopping on the terrace": {"prefactor": "2.4e12, 2.3e12, 2.3e12, 2.3e12 (from vibrations of 2.9, 2.9 and 5.9 THz at the site, and 3.5 and 5.9 THz across the saddle)", "PBEsol": "2.8e8, 1.7e9, 1.4e10, 4.3e10", "r²SCAN+rVV10": "8.4e8, 4.1e9, 2.5e10, 7.0e10", "RPBE": "6.1e8, 3.2e9, 2.1e10, 6.1e10", "fastest_over_slowest": "3, 2.4, 1.9, 1.6"}, "hopping along the step's foot": {"prefactor": "1.9e12, 1.9e12, 1.9e12, 1.9e12 (from vibrations of 2.5, 3.5 and 5.6 THz at the site, and 5.0 and 5.2 THz across the saddle)", "PBEsol": "2.6e-2, 1.6e1, 2.4e4, 1.4e6", "r²SCAN+rVV10": "3.9e-2, 2.2e1, 3.0e4, 1.6e6", "RPBE": "1.0e-1, 4.8e1, 5.2e4, 2.5e6", "fastest_over_slowest": "4.1, 3.1, 2.2, 1.9"}, "descending by a hop": {"prefactor": "2.0e12, 2.0e12, 2.0e12, 2.0e12 (from vibrations of 2.2, 3.1 and 6.4 THz at the site, and 3.5 and 6.4 THz across the saddle)", "PBEsol": "2.7e3, 1.6e5, 1.7e7, 2.3e8", "r²SCAN+rVV10": "3.0e4, 1.1e6, 6.9e7, 6.8e8", "RPBE": "4.2e5, 9.2e6, 3.1e8, 2.2e9", "fastest_over_slowest": "1.6e2, 57, 18, 9.4"}, "descending by exchange": {"prefactor": "2.4e12, 2.3e12, 2.3e12, 2.3e12 (assumed to be that for hopping on the terrace, so these rates may be tenfold off or more)", "note": "The barrier is under 3 kT from 400 °C in PBEsol. The motion is then no longer by separate hops, and the rate is only a scale.", "PBEsol": "2.8e9, 1.1e10, 5.1e10, 1.2e11", "r²SCAN+rVV10": "2.2e9, 9.0e9, 4.4e10, 1.1e11", "RPBE": "1.1e7, 1.3e8, 2.1e9, 1.0e10", "fastest_over_slowest": "2.6e2, 85, 24, 12"}}, "sites_and_saddles_in_PBEsol": {"terrace site": {"nearest_neighbours_A": "1 Rh at 2.43, 2 Rh at 2.46", "distance_beyond_the_edge's_row_A": -3.07, "height_over_the_edge's_row_A": 1.92, "most_displaced_atom_of_the_slab": "Rh, by 0.09 Å", "adatom's_Bader_charge_e": -0.02, "adatom's_Hirshfeld_moment_muB": 0.0, "change_in_the_work_function_eV": -0.27, "atoms_around_the_adatom_A": "Rh 0.00 0.00 0.00; Rh 0.00 -1.24 -2.09; Rh 1.39 1.16 -1.66; Rh -1.39 1.16 -1.66; Rh -2.69 -1.13 -2.13; Rh 2.69 -1.13 -2.13; Rh 0.00 3.37 -1.32"}, "saddle on the terrace": {"nearest_neighbours_A": "1 Rh at 2.38, 1 Rh at 2.39", "distance_beyond_the_edge's_row_A": -3.44, "height_over_the_edge's_row_A": 1.91, "most_displaced_atom_of_the_slab": "Rh, by 0.13 Å", "adatom's_Bader_charge_e": -0.01, "adatom's_Hirshfeld_moment_muB": 0.0, "change_in_the_work_function_eV": -0.27, "adatom's_rough_share_of_the_motion_along_the_path": 0.94, "atoms_around_the_adatom_A": "Rh 0.00 0.00 0.00; Rh 0.73 -0.83 -2.10; Rh -0.73 1.61 -1.62; Rh 1.95 1.46 -1.58; Rh -1.98 -0.80 -2.00; Rh -0.68 -3.05 -2.47; Ta 0.66 3.73 -1.35; Rh 3.36 -0.81 -2.07; Rh -3.37 1.50 -1.65; Rh -0.69 0.36 -4.06"}, "site at the brink": {"energy_over_the_terrace_site_eV": -0.47, "nearest_neighbours_A": "1 Ta at 2.33, 1 Rh at 2.53", "distance_beyond_the_edge's_row_A": -0.54, "height_over_the_edge's_row_A": 1.92, "most_displaced_atom_of_the_slab": "Ta, by 0.14 Å", "adatom's_Bader_charge_e": -0.32, "adatom's_Hirshfeld_moment_muB": 0.0, "change_in_the_work_function_eV": -0.17, "atoms_around_the_adatom_A": "Rh 0.00 0.00 0.00; Ta 1.22 0.88 -1.77; Rh -1.59 0.86 -1.78; Rh -0.22 -1.41 -2.16; Rh 2.48 -1.35 -2.16; Rh -2.87 -1.39 -2.17"}, "saddle of the descent by a hop": {"energy_over_the_terrace_site_eV": 0.055, "nearest_neighbours_A": "1 Ta at 2.29, 1 Rh at 2.44", "distance_beyond_the_edge's_row_A": 1.1, "height_over_the_edge's_row_A": 1.56, "most_displaced_atom_of_the_slab": "Ta, by 0.14 Å", "adatom's_Bader_charge_e": -0.33, "adatom's_Hirshfeld_moment_muB": 0.0, "change_in_the_work_function_eV": -0.11, "adatom's_rough_share_of_the_motion_along_the_path": 0.99, "atoms_around_the_adatom_A": "Rh 0.00 0.00 0.00; Ta -1.32 -0.77 -1.70; Rh 1.53 -0.79 -1.72; Rh 0.09 0.43 -3.60; Rh 0.09 -3.01 -2.10; Rh -3.93 -0.80 -1.74"}, "saddle of the descent by exchange": {"energy_over_the_terrace_site_eV": -0.297, "nearest_neighbours_A": "1 Ta at 2.33", "distance_beyond_the_edge's_row_A": -0.73, "height_over_the_edge's_row_A": 1.47, "most_displaced_atom_of_the_slab": "Ta, by 0.94 Å, with its neighbours 1 Rh at 2.33, 2 Rh at 2.44, 1 Rh at 2.72, 1 Rh at 2.73 Å", "adatom's_Bader_charge_e": -0.33, "adatom's_Hirshfeld_moment_muB": 0.0, "change_in_the_work_function_eV": -0.12, "adatom's_rough_share_of_the_motion_along_the_path": 0.32, "atoms_around_the_adatom_A": "Rh 0.00 0.00 0.00; Ta 0.00 1.89 -1.37; Rh -1.38 -1.31 -1.69; Rh 1.38 -1.31 -1.69; Rh -2.56 0.97 -1.30; Rh 2.56 0.97 -1.30; Rh 0.00 -0.07 -3.59; Rh 0.00 -3.53 -2.11"}, "site at the step's foot": {"energy_over_the_terrace_site_eV": -1.3, "nearest_neighbours_A": "1 Ta at 2.45, 1 Rh at 2.56, 1 Rh at 2.63, 1 Rh at 2.64", "distance_beyond_the_edge's_row_A": 2.23, "height_over_the_edge's_row_A": 0.01, "most_displaced_atom_of_the_slab": "Ta, by 0.15 Å", "adatom's_Bader_charge_e": -0.27, "adatom's_Hirshfeld_moment_muB": 0.0, "change_in_the_work_function_eV": -0.01, "atoms_around_the_adatom_A": "Rh 0.00 0.00 0.00; Ta -1.24 -2.07 -0.42; Rh 0.12 -0.96 -2.37; Rh -1.22 1.31 -1.92; Rh 1.48 -2.14 -0.39; Rh 1.46 1.32 -1.95; Rh -2.57 -0.95 -2.30; Rh 2.81 -0.93 -2.28; Rh 0.12 3.59 -1.57"}, "saddle along the step's foot": {"energy_over_the_terrace_site_eV": -0.48, "nearest_neighbours_A": "1 Rh at 2.39, 1 Rh at 2.40, 2 Rh at 2.73", "distance_beyond_the_edge's_row_A": 2.26, "height_over_the_edge's_row_A": -0.07, "most_displaced_atom_of_the_slab": "Rh, by 0.16 Å", "adatom's_Bader_charge_e": -0.07, "adatom's_Hirshfeld_moment_muB": 0.0, "change_in_the_work_function_eV": -0.04, "adatom's_rough_share_of_the_motion_along_the_path": 0.94, "atoms_around_the_adatom_A": "Rh 0.00 0.00 0.00; Rh 0.00 1.36 -1.97; Rh 0.00 -2.39 -0.29; Rh 1.33 -0.98 -2.17; Rh -1.33 -0.98 -2.17; Ta 2.66 -2.23 -0.38; Ta -2.67 -2.23 -0.38; Rh 2.67 1.30 -1.89; Rh -2.68 1.30 -1.89; Rh 1.35 3.55 -1.51; Rh -1.35 3.55 -1.51"}}, "clean_surface": {"work_function_eV": {"PBEsol": 4.85, "r²SCAN+rVV10": 4.82, "RPBE": 4.57}, "largest_Hirshfeld_moment_of_an_atom_muB": {"PBEsol": 0.0, "r²SCAN+rVV10": 0.77, "RPBE": 0.0}}, "free_atom": {"moment_muB": {"PBEsol": 3.0, "r²SCAN+rVV10": 3.0, "RPBE": 3.0}}, "notes_on_the_results": {"doubts": ["The clean slab is magnetic in r²SCAN+rVV10 (up to 0.77 μB on an atom), but not in PBEsol and RPBE. That magnetism may be an error of the functional, which its values then carry."]}, "run_times": ["r²SCAN+rVV10 relaxation of a bulk metal in the DFT code (1 atoms): 9 s on 8 vCPUs (AMD EPYC).", "r²SCAN+rVV10 relaxation of a clean slab (96 atoms): 5,196 s on 16 vCPUs (Intel Xeon).", "PBEsol relaxation of a bulk metal in the DFT code (1 atoms): 8 s on 8 vCPUs (AMD EPYC).", "PBEsol relaxation of a clean slab, 2 runs (96 atoms): 373 to 1,067 s each on 16 vCPUs (Intel Xeon).", "search for sites and paths on the learned potential PET-MAD-S v1.6.0 (97 atoms): 500 s on 8 vCPUs (AMD EPYC).", "PBEsol single points that steer the search in the DFT code, 9 runs (97 atoms): 162 to 801 s each on 16 vCPUs (AMD EPYC, Intel Xeon).", "search for sites and paths on the learned potential PET-MAD-S v1.6.0, corrected to the DFT points so far, 4 runs (97 atoms): 291 to 556 s each on 8 vCPUs (AMD EPYC, Intel Xeon).", "PBEsol points that settle a minimum, and its search for lower states, in the DFT code, 5 runs (97 atoms): 504 to 851 s each on 16 vCPUs (AMD EPYC).", "PBEsol points that settle a saddle, and its search for lower states, in the DFT code, 5 runs (97 atoms): 531 to 1,867 s each on 16 vCPUs (AMD EPYC, Intel Xeon).", "PBEsol single point of a clean slab, with the search for lower states, in the DFT code (96 atoms): 976 s on 16 vCPUs (Intel Xeon).", "PBEsol states of a free atom in the DFT code (1 atoms): 15 s on 8 vCPUs (AMD EPYC).", "PBEsol single points for the adatom's vibrations in the DFT code, 6 runs (97 atoms): 335 to 632 s each on 16 vCPUs (AMD EPYC).", "r²SCAN+rVV10 single point of a clean slab, with the search for lower states, in the DFT code (96 atoms): 1,348 s on 16 vCPUs (AMD EPYC).", "r²SCAN+rVV10 states of a free atom in the DFT code (1 atoms): 35 s on 8 vCPUs (AMD EPYC).", "r²SCAN+rVV10 points that settle a minimum, and its search for lower states, in the DFT code, 3 runs (97 atoms): 798 to 1,251 s each on 32 vCPUs (AMD EPYC, Intel Xeon).", "r²SCAN+rVV10 points that settle a saddle, and its search for lower states, in the DFT code, 5 runs (97 atoms): 1,050 to 3,053 s each on 32 vCPUs (AMD EPYC, Intel Xeon).", "RPBE relaxation of a bulk metal in the DFT code (1 atoms): 8 s on 8 vCPUs (AMD EPYC).", "RPBE relaxation of a clean slab, 2 runs (96 atoms): 422 to 3,692 s each on 16 vCPUs (AMD EPYC, Intel Xeon).", "RPBE single point of a clean slab, with the search for lower states, in the DFT code (96 atoms): 1,635 s on 16 vCPUs (Intel Xeon).", "RPBE states of a free atom in the DFT code (1 atoms): 13 s on 8 vCPUs (AMD EPYC).", "RPBE points that settle a minimum, and its search for lower states, in the DFT code, 3 runs (97 atoms): 654 to 970 s each on 16 vCPUs (AMD EPYC).", "RPBE points that settle a saddle, and its search for lower states, in the DFT code, 5 runs (97 atoms): 737 to 3,836 s each on 16 vCPUs (AMD EPYC, Intel Xeon)."]}